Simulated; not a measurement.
{"formula": "Y5Ge6", "space_group": "Cmmm", "property": "phonon-limited electrical resistivity", "method": {"name": "An attempt at harmonic phonons and their coupling to the electrons by linear response in r²SCAN, without spin–orbit coupling", "program": "dft", "known_error": "In our tests, several metals that have been made had an imaginary phonon in PBEsol, and of the 48 that didn't, three had one in r²SCAN."}, "structure": {"cell": {"a": 3.971, "b": 29.012, "c": 4.262}, "sites": [["Y", "2a", 0, 0, 0], ["Y", "4i", 0, 0.3856, 0], ["Y", "4j", 0, 0.1992, 0.5], ["Ge", "4i", 0, 0.2813, 0], ["Ge", "4j", 0, 0.0996, 0.5], ["Ge", "4j", 0, 0.4581, 0.5]], "relaxed_in": "r²SCAN", "starting_structure": "a calculated one from the Alexandria database"}, "values": {"resistivity_300K_microohm_cm": null}, "ground_state": {"method": "r²SCAN", "program": "dft", "energy_above_hull_meV_per_atom": 45, "magnetic_order": "none"}, "notes_on_the_results": {"notes": ["No value is given. Its phonons are real at the calculated wavevectors but come out imaginary between them, as they do in a crystal that is nearly unstable, or on a mesh that is too coarse. One such is 3.1i meV, which may be a real instability or the interpolation's fault. There were 2 runs, in which the phonons' mesh, the k-points and the Fermi surface's mesh stood for supercells of the following widths. At 12, 36 and 95 Å, some phonons came out imaginary between the calculated wavevectors. At 17, 34 and 102 Å, the same happened. No larger mesh was tried, by our limits on a calculation's memory and time."]}, "run_times": {"this_property": ["r²SCAN single point, 2 runs (11 atoms): 5 s (60 k-points) and 30 s (560 k-points) on 4 vCPUs.", "r²SCAN relaxation (11 atoms, 200 k-points, 3 steps): 30 s on 4 vCPUs (Intel Xeon 6975P-C).", "r²SCAN DFPT electron–phonon coupling with its ground state, Boltzmann resistivity and Eliashberg equations, completed despite an imaginary phonon, 2 runs (11 atoms): 36 min (243 k-points, 9-point q-mesh, 4,608-point fine k- and q-mesh) and 45 min (160 k-points, 20-point q-mesh, 4,320-point fine k- and q-mesh) on 60 vCPUs (Intel Xeon).", "Together these used 81 vCPU-hours."]}}